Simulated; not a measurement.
{"formula": "BaZn2(BO3)2", "space_group": "P2_12_12_1", "property": "Raman spectrum", "method": {"name": "harmonic modes at Γ, from force constants, Born charges and Raman tensors by perturbation theory in r²SCAN, with Placzek's formula for a powder's areas at 532 nm and 300 K, off resonance", "program": "The DFT code, with our own scripts for the modes, their symmetries and their areas", "known_error": "In our tests on 40 insulators, half of 110 measured Raman lines were met within 1.4%, and nine in ten within 7%; the line of largest area was the one that is measured strongest in 8 of 10 crystals (whose spectra we took from memory), and no efficiency was set against a measured one."}, "notes": ["Strongest means of largest area. Widths aren't calculated, and a narrow line may stand taller.", "Only a few kinds of bond are examined in naming a mode's motion, so it may also stretch others.", "Stability away from Γ wasn't calculated.", "The remaining notes are on the crystal's structure and ground state.", "The gap in r²SCAN is typically 20 to 30% too narrow, by our tests."], "caution": "Some of these results are doubtful; see the notes after them.", "values": {"lines_allowed_by_symmetry": 129, "strongest_line_cm-1": 357, "strongest_line_percent_of_area": 8, "strongest_line_efficiency_1e-9_per_cm_per_sr": 11, "total_efficiency_1e-9_per_cm_per_sr": 130, "lines": [{"frequency_cm-1": 49, "symmetry": "B1", "area_percent_of_strongest": null, "kinetic_energy_and_motion": "Ba 47%, O 31%, Zn 18%"}, {"frequency_cm-1": 58, "symmetry": "A", "area_percent_of_strongest": 97, "kinetic_energy_and_motion": "Ba 65%, O 16%, Zn 16%"}, {"frequency_cm-1": 59, "symmetry": "B1", "area_percent_of_strongest": 11, "kinetic_energy_and_motion": "Ba 56%, Zn 23%, O 18%"}, {"frequency_cm-1": 60, "symmetry": "B2", "area_percent_of_strongest": 42, "kinetic_energy_and_motion": "Ba 65%, O 19%"}, {"frequency_cm-1": 62, "symmetry": "A", "area_percent_of_strongest": 6, "kinetic_energy_and_motion": "Ba 66%, Zn 19%"}, {"frequency_cm-1": 65, "symmetry": "B3", "area_percent_of_strongest": 25, "kinetic_energy_and_motion": "O 43%, Ba 37%, Zn 16%"}, {"frequency_cm-1": 66, "symmetry": "A", "area_percent_of_strongest": 21, "kinetic_energy_and_motion": "Zn 38%, Ba 37%, O 21%"}, {"frequency_cm-1": 67, "symmetry": "B2", "area_percent_of_strongest": 2, "kinetic_energy_and_motion": "Ba 61%, O 21%"}, {"frequency_cm-1": 74, "symmetry": "A", "area_percent_of_strongest": 10, "kinetic_energy_and_motion": "Ba 50%, Zn 27%, O 19%"}, {"frequency_cm-1": 76, "symmetry": "B3", "area_percent_of_strongest": 2, "kinetic_energy_and_motion": "Zn 44%, Ba 36%, O 18%"}, {"frequency_cm-1": 76, "symmetry": "B1", "area_percent_of_strongest": 1, "kinetic_energy_and_motion": "O 35%, Zn 34%, Ba 27%"}, {"frequency_cm-1": 80, "symmetry": "B2", "area_percent_of_strongest": 9, "kinetic_energy_and_motion": "O 40%, Zn 38%, Ba 16%"}, {"frequency_cm-1": 86, "symmetry": "B2", "area_percent_of_strongest": 22, "kinetic_energy_and_motion": "Zn 35%, Ba 31%, O 29%"}, {"frequency_cm-1": 91, "symmetry": "B1", "area_percent_of_strongest": "<1", "kinetic_energy_and_motion": "Zn 45%, O 42%"}, {"frequency_cm-1": 93, "symmetry": "A", "area_percent_of_strongest": 20, "kinetic_energy_and_motion": "O 46%, Zn 38%"}, {"frequency_cm-1": 93, "symmetry": "B2", "area_percent_of_strongest": 7, "kinetic_energy_and_motion": "Ba 34%, O 32%, Zn 29%"}, {"frequency_cm-1": 94, "symmetry": "A", "area_percent_of_strongest": 8, "kinetic_energy_and_motion": "Zn 39%, Ba 31%, O 26%"}, {"frequency_cm-1": 95, "symmetry": "B3", "area_percent_of_strongest": 2, "kinetic_energy_and_motion": "Ba 47%, O 30%, Zn 20%"}, {"frequency_cm-1": 103, "symmetry": "B3", "area_percent_of_strongest": 4, "kinetic_energy_and_motion": "Zn 35%, Ba 34%, O 29%"}, {"frequency_cm-1": 108, "symmetry": "B3", "area_percent_of_strongest": 2, "kinetic_energy_and_motion": "Zn 59%, O 23%"}, {"frequency_cm-1": 112, "symmetry": "A", "area_percent_of_strongest": 10, "kinetic_energy_and_motion": "Zn 56%, O 37%"}, {"frequency_cm-1": 114, "symmetry": "B1", "area_percent_of_strongest": 11, "kinetic_energy_and_motion": "Ba 36%, O 30%, Zn 29%"}, {"frequency_cm-1": 115, "symmetry": "B3", "area_percent_of_strongest": 19, "kinetic_energy_and_motion": "O 35%, Zn 31%, Ba 31%"}, {"frequency_cm-1": 119, "symmetry": "B1", "area_percent_of_strongest": 2, "kinetic_energy_and_motion": "Zn 52%, O 31%"}, {"frequency_cm-1": 120, "symmetry": "B2", "area_percent_of_strongest": 9, "kinetic_energy_and_motion": "Zn 41%, O 29%, Ba 28%"}, {"frequency_cm-1": 126, "symmetry": "B2", "area_percent_of_strongest": 3, "kinetic_energy_and_motion": "Zn 53%, O 39%"}, {"frequency_cm-1": 127, "symmetry": "B1", "area_percent_of_strongest": 1, "kinetic_energy_and_motion": "O 39%, Zn 33%, Ba 26%"}, {"frequency_cm-1": 128, "symmetry": "A", "area_percent_of_strongest": 10, "kinetic_energy_and_motion": "Zn 70%, O 23%"}, {"frequency_cm-1": 138, "symmetry": "A", "area_percent_of_strongest": 9, "kinetic_energy_and_motion": "O 58%, Zn 30%"}, {"frequency_cm-1": 139, "symmetry": "B2", "area_percent_of_strongest": "<1", "kinetic_energy_and_motion": "Zn 59%, O 31%"}, {"frequency_cm-1": 144, "symmetry": "B1", "area_percent_of_strongest": 2, "kinetic_energy_and_motion": "Zn 34%, O 30%, Ba 30%"}, {"frequency_cm-1": 144, "symmetry": "B3", "area_percent_of_strongest": 1, "kinetic_energy_and_motion": "Zn 48%, O 33%"}, {"frequency_cm-1": 148, "symmetry": "B3", "area_percent_of_strongest": 6, "kinetic_energy_and_motion": "Zn 56%, Ba 27%, O 15%"}, {"frequency_cm-1": 153, "symmetry": "B3", "area_percent_of_strongest": 2, "kinetic_energy_and_motion": "O 47%, Zn 45%"}, {"frequency_cm-1": 163, "symmetry": "B3", "area_percent_of_strongest": 22, "kinetic_energy_and_motion": "O 67%, Zn 19%"}, {"frequency_cm-1": 164, "symmetry": "B2", "area_percent_of_strongest": 4, "kinetic_energy_and_motion": "O 56%, Zn 38%"}, {"frequency_cm-1": 164, "symmetry": "A", "area_percent_of_strongest": 18, "kinetic_energy_and_motion": "O 68%, Zn 19%"}, {"frequency_cm-1": 166, "symmetry": "B1", "area_percent_of_strongest": 8, "kinetic_energy_and_motion": "O 47%, Zn 40%"}, {"frequency_cm-1": 170, "symmetry": "A", "area_percent_of_strongest": 2, "kinetic_energy_and_motion": "O 61%, Zn 31%"}, {"frequency_cm-1": 178, "symmetry": "A", "area_percent_of_strongest": 8, "kinetic_energy_and_motion": "Zn 47%, O 43%"}, {"frequency_cm-1": 180, "symmetry": "B2", "area_percent_of_strongest": 5, "kinetic_energy_and_motion": "O 76%"}, {"frequency_cm-1": 189, "symmetry": "B1", "area_percent_of_strongest": 5, "kinetic_energy_and_motion": "Zn 54%, O 41%"}, {"frequency_cm-1": 193, "symmetry": "B1", "area_percent_of_strongest": 9, "kinetic_energy_and_motion": "O 70%, Zn 21%"}, {"frequency_cm-1": 195, "symmetry": "A", "area_percent_of_strongest": 5, "kinetic_energy_and_motion": "O 80%"}, {"frequency_cm-1": 197, "symmetry": "B2", "area_percent_of_strongest": 2, "kinetic_energy_and_motion": "O 47%, Zn 42%"}, {"frequency_cm-1": 204, "symmetry": "B3", "area_percent_of_strongest": 26, "kinetic_energy_and_motion": "O 69%, Zn 19%"}, {"frequency_cm-1": 211, "symmetry": "B2", "area_percent_of_strongest": 4, "kinetic_energy_and_motion": "O 77%"}, {"frequency_cm-1": 220, "symmetry": "B3", "area_percent_of_strongest": 5, "kinetic_energy_and_motion": "O 69%, Zn 23%"}, {"frequency_cm-1": 233, "symmetry": "B1", "area_percent_of_strongest": 2, "kinetic_energy_and_motion": "O 87%"}, {"frequency_cm-1": 253, "symmetry": "A", "area_percent_of_strongest": 95, "kinetic_energy_and_motion": "O 70%, Zn 25%"}, {"frequency_cm-1": 261, "symmetry": "B1", "area_percent_of_strongest": "<1", "kinetic_energy_and_motion": "O 65%, Zn 29%"}, {"frequency_cm-1": 263, "symmetry": "B2", "area_percent_of_strongest": "<1", "kinetic_energy_and_motion": "O 79%, Zn 16%; turns BO₃ groups"}, {"frequency_cm-1": 270, "symmetry": "B3", "area_percent_of_strongest": "<1", "kinetic_energy_and_motion": "O 65%, Zn 32%"}, {"frequency_cm-1": 283, "symmetry": "A", "area_percent_of_strongest": 36, "kinetic_energy_and_motion": "O 59%, Zn 39%"}, {"frequency_cm-1": 284, "symmetry": "B2", "area_percent_of_strongest": "<1", "kinetic_energy_and_motion": "O 54%, Zn 40%"}, {"frequency_cm-1": 285, "symmetry": "B3", "area_percent_of_strongest": 1, "kinetic_energy_and_motion": "O 77%"}, {"frequency_cm-1": 286, "symmetry": "B1", "area_percent_of_strongest": "<1", "kinetic_energy_and_motion": "O 65%, Zn 27%"}, {"frequency_cm-1": 321, "symmetry": "B2", "area_percent_of_strongest": 17, "kinetic_energy_and_motion": "O 65%, Zn 24%"}, {"frequency_cm-1": 323, "symmetry": "B3", "area_percent_of_strongest": 2, "kinetic_energy_and_motion": "O 61%, Zn 30%"}, {"frequency_cm-1": 324, "symmetry": "B1", "area_percent_of_strongest": 1, "kinetic_energy_and_motion": "O 68%, Zn 22%"}, {"frequency_cm-1": 324, "symmetry": "A", "area_percent_of_strongest": 1, "kinetic_energy_and_motion": "O 65%, Zn 24%"}, {"frequency_cm-1": 334, "symmetry": "A", "area_percent_of_strongest": 22, "kinetic_energy_and_motion": "O 68%, Zn 24%"}, {"frequency_cm-1": 336, "symmetry": "B1", "area_percent_of_strongest": 9, "kinetic_energy_and_motion": "O 66%, Zn 23%"}, {"frequency_cm-1": 338, "symmetry": "B3", "area_percent_of_strongest": 5, "kinetic_energy_and_motion": "O 68%, Zn 19%"}, {"frequency_cm-1": 342, "symmetry": "B2", "area_percent_of_strongest": 4, "kinetic_energy_and_motion": "O 74%, Zn 17%"}, {"frequency_cm-1": 356, "symmetry": "B1", "area_percent_of_strongest": 8, "kinetic_energy_and_motion": "O 62%, Zn 30%; stretches Zn–O"}, {"frequency_cm-1": 357, "symmetry": "A", "area_percent_of_strongest": 100, "kinetic_energy_and_motion": "O 77%"}, {"frequency_cm-1": 358, "symmetry": "B3", "area_percent_of_strongest": 3, "kinetic_energy_and_motion": "O 77%"}, {"frequency_cm-1": 376, "symmetry": "B2", "area_percent_of_strongest": 1, "kinetic_energy_and_motion": "O 55%, Zn 33%; stretches Zn–O"}, {"frequency_cm-1": 397, "symmetry": "A", "area_percent_of_strongest": 82, "kinetic_energy_and_motion": "O 79%; stretches Zn–O"}, {"frequency_cm-1": 399, "symmetry": "B2", "area_percent_of_strongest": "<1", "kinetic_energy_and_motion": "O 71%, Zn 20%; stretches Zn–O"}, {"frequency_cm-1": 401, "symmetry": "B3", "area_percent_of_strongest": "<1", "kinetic_energy_and_motion": "O 82%; turns BO₃ groups"}, {"frequency_cm-1": 409, "symmetry": "B1", "area_percent_of_strongest": "<1", "kinetic_energy_and_motion": "O 66%, Zn 21%; stretches Zn–O"}, {"frequency_cm-1": 442, "symmetry": "B2", "area_percent_of_strongest": 3, "kinetic_energy_and_motion": "O 77%, Zn 16%; turns BO₃ groups"}, {"frequency_cm-1": 447, "symmetry": "B1", "area_percent_of_strongest": 2, "kinetic_energy_and_motion": "O 81%; turns BO₃ groups"}, {"frequency_cm-1": 451, "symmetry": "A", "area_percent_of_strongest": 68, "kinetic_energy_and_motion": "O 81%, Zn 15%; turns BO₃ groups"}, {"frequency_cm-1": 454, "symmetry": "B3", "area_percent_of_strongest": "<1", "kinetic_energy_and_motion": "O 72%, Zn 17%; stretches Zn–O"}, {"frequency_cm-1": 468, "symmetry": "A", "area_percent_of_strongest": 5, "kinetic_energy_and_motion": "O 78%, B 17%; stretches Zn–O"}, {"frequency_cm-1": 479, "symmetry": "B3", "area_percent_of_strongest": 1, "kinetic_energy_and_motion": "O 76%, B 16%; stretches Zn–O"}, {"frequency_cm-1": 481, "symmetry": "B1", "area_percent_of_strongest": "<1", "kinetic_energy_and_motion": "O 89%; turns BO₃ groups"}, {"frequency_cm-1": 486, "symmetry": "B2", "area_percent_of_strongest": 3, "kinetic_energy_and_motion": "O 91%; turns BO₃ groups"}, {"frequency_cm-1": 581, "symmetry": "A", "area_percent_of_strongest": 9, "kinetic_energy_and_motion": "O 86%; bends BO₃ groups"}, {"frequency_cm-1": 581, "symmetry": "B3", "area_percent_of_strongest": 3, "kinetic_energy_and_motion": "O 86%; bends BO₃ groups"}, {"frequency_cm-1": 585, "symmetry": "B2", "area_percent_of_strongest": 1, "kinetic_energy_and_motion": "O 88%; bends BO₃ groups"}, {"frequency_cm-1": 586, "symmetry": "B1", "area_percent_of_strongest": 3, "kinetic_energy_and_motion": "O 87%; bends BO₃ groups"}, {"frequency_cm-1": 606, "symmetry": "B3", "area_percent_of_strongest": "<1", "kinetic_energy_and_motion": "O 92%; bends BO₃ groups"}, {"frequency_cm-1": 606, "symmetry": "A", "area_percent_of_strongest": "<1", "kinetic_energy_and_motion": "O 91%; bends BO₃ groups"}, {"frequency_cm-1": 616, "symmetry": "B1", "area_percent_of_strongest": 2, "kinetic_energy_and_motion": "O 90%; bends BO₃ groups"}, {"frequency_cm-1": 618, "symmetry": "B2", "area_percent_of_strongest": 1, "kinetic_energy_and_motion": "O 89%; bends BO₃ groups"}, {"frequency_cm-1": 626, "symmetry": "B1", "area_percent_of_strongest": "<1", "kinetic_energy_and_motion": "O 90%; bends BO₃ groups"}, {"frequency_cm-1": 626, "symmetry": "B2", "area_percent_of_strongest": "<1", "kinetic_energy_and_motion": "O 91%; bends BO₃ groups"}, {"frequency_cm-1": 633, "symmetry": "A", "area_percent_of_strongest": 10, "kinetic_energy_and_motion": "O 90%; bends BO₃ groups"}, {"frequency_cm-1": 634, "symmetry": "B3", "area_percent_of_strongest": "<1", "kinetic_energy_and_motion": "O 89%; bends BO₃ groups"}, {"frequency_cm-1": 667, "symmetry": "B3", "area_percent_of_strongest": 2, "kinetic_energy_and_motion": "O 83%; bends BO₃ groups"}, {"frequency_cm-1": 667, "symmetry": "A", "area_percent_of_strongest": 18, "kinetic_energy_and_motion": "O 82%, B 15%; bends BO₃ groups"}, {"frequency_cm-1": 668, "symmetry": "B1", "area_percent_of_strongest": "<1", "kinetic_energy_and_motion": "O 84%; bends BO₃ groups"}, {"frequency_cm-1": 670, "symmetry": "B2", "area_percent_of_strongest": "<1", "kinetic_energy_and_motion": "O 83%, B 15%; bends BO₃ groups"}, {"frequency_cm-1": 728, "symmetry": "B1", "area_percent_of_strongest": 4, "kinetic_energy_and_motion": "B 73%, O 27%; bends BO₃ groups"}, {"frequency_cm-1": 729, "symmetry": "B2", "area_percent_of_strongest": 2, "kinetic_energy_and_motion": "B 72%, O 28%; bends BO₃ groups"}, {"frequency_cm-1": 730, "symmetry": "A", "area_percent_of_strongest": 5, "kinetic_energy_and_motion": "B 72%, O 28%; bends BO₃ groups"}, {"frequency_cm-1": 742, "symmetry": "B3", "area_percent_of_strongest": 2, "kinetic_energy_and_motion": "B 68%, O 32%; bends BO₃ groups"}, {"frequency_cm-1": 761, "symmetry": "B2", "area_percent_of_strongest": "<1", "kinetic_energy_and_motion": "B 71%, O 29%; bends BO₃ groups"}, {"frequency_cm-1": 761, "symmetry": "A", "area_percent_of_strongest": 4, "kinetic_energy_and_motion": "B 71%, O 29%; bends BO₃ groups"}, {"frequency_cm-1": 763, "symmetry": "B3", "area_percent_of_strongest": 3, "kinetic_energy_and_motion": "B 70%, O 29%; bends BO₃ groups"}, {"frequency_cm-1": 765, "symmetry": "B1", "area_percent_of_strongest": "<1", "kinetic_energy_and_motion": "B 70%, O 30%; bends BO₃ groups"}, {"frequency_cm-1": 926, "symmetry": "A", "area_percent_of_strongest": 12, "kinetic_energy_and_motion": "O 96%; stretches B–O symmetrically"}, {"frequency_cm-1": 926, "symmetry": "B2", "area_percent_of_strongest": "<1", "kinetic_energy_and_motion": "O 96%; stretches B–O symmetrically"}, {"frequency_cm-1": 927, "symmetry": "B1", "area_percent_of_strongest": 2, "kinetic_energy_and_motion": "O 96%; stretches B–O symmetrically"}, {"frequency_cm-1": 927, "symmetry": "B3", "area_percent_of_strongest": "<1", "kinetic_energy_and_motion": "O 96%; stretches B–O symmetrically"}, {"frequency_cm-1": 942, "symmetry": "B1", "area_percent_of_strongest": "<1", "kinetic_energy_and_motion": "O 98%; stretches B–O symmetrically"}, {"frequency_cm-1": 943, "symmetry": "B2", "area_percent_of_strongest": "<1", "kinetic_energy_and_motion": "O 98%; stretches B–O symmetrically"}, {"frequency_cm-1": 945, "symmetry": "B3", "area_percent_of_strongest": 3, "kinetic_energy_and_motion": "O 99%; stretches B–O symmetrically"}, {"frequency_cm-1": 945, "symmetry": "A", "area_percent_of_strongest": 62, "kinetic_energy_and_motion": "O 99%; stretches B–O symmetrically"}, {"frequency_cm-1": 1161, "symmetry": "A", "area_percent_of_strongest": 10, "kinetic_energy_and_motion": "B 71%, O 29%; stretches B–O antisymmetrically"}, {"frequency_cm-1": 1168, "symmetry": "B3", "area_percent_of_strongest": 2, "kinetic_energy_and_motion": "B 70%, O 30%; stretches B–O antisymmetrically"}, {"frequency_cm-1": 1173, "symmetry": "B2", "area_percent_of_strongest": 2, "kinetic_energy_and_motion": "B 71%, O 29%; stretches B–O antisymmetrically"}, {"frequency_cm-1": 1173, "symmetry": "B1", "area_percent_of_strongest": "<1", "kinetic_energy_and_motion": "B 71%, O 29%; stretches B–O antisymmetrically"}, {"frequency_cm-1": 1212, "symmetry": "B2", "area_percent_of_strongest": "<1", "kinetic_energy_and_motion": "B 72%, O 28%; stretches B–O antisymmetrically"}, {"frequency_cm-1": 1213, "symmetry": "B3", "area_percent_of_strongest": "<1", "kinetic_energy_and_motion": "B 73%, O 27%; stretches B–O antisymmetrically"}, {"frequency_cm-1": 1213, "symmetry": "A", "area_percent_of_strongest": 17, "kinetic_energy_and_motion": "B 73%, O 27%; stretches B–O antisymmetrically"}, {"frequency_cm-1": 1215, "symmetry": "B1", "area_percent_of_strongest": "<1", "kinetic_energy_and_motion": "B 72%, O 28%; stretches B–O antisymmetrically"}, {"frequency_cm-1": 1300, "symmetry": "A", "area_percent_of_strongest": 5, "kinetic_energy_and_motion": "B 73%, O 27%; stretches B–O antisymmetrically"}, {"frequency_cm-1": 1306, "symmetry": "B3", "area_percent_of_strongest": 4, "kinetic_energy_and_motion": "B 73%, O 27%; stretches B–O antisymmetrically"}, {"frequency_cm-1": 1309, "symmetry": "B2", "area_percent_of_strongest": 2, "kinetic_energy_and_motion": "B 73%, O 27%; stretches B–O antisymmetrically"}, {"frequency_cm-1": 1311, "symmetry": "B1", "area_percent_of_strongest": "<1", "kinetic_energy_and_motion": "B 74%, O 26%; stretches B–O antisymmetrically"}, {"frequency_cm-1": 1333, "symmetry": "A", "area_percent_of_strongest": 28, "kinetic_energy_and_motion": "B 73%, O 27%; stretches B–O antisymmetrically"}, {"frequency_cm-1": 1351, "symmetry": "B1", "area_percent_of_strongest": 2, "kinetic_energy_and_motion": "B 72%, O 28%; stretches B–O antisymmetrically"}, {"frequency_cm-1": 1360, "symmetry": "B3", "area_percent_of_strongest": "<1", "kinetic_energy_and_motion": "B 72%, O 28%; stretches B–O antisymmetrically"}, {"frequency_cm-1": 1392, "symmetry": "B2", "area_percent_of_strongest": 3, "kinetic_energy_and_motion": "B 71%, O 29%; stretches B–O antisymmetrically"}], "optical_modes_by_where_symmetry_allows_them": {"Raman": "33A", "Raman and infrared": "32B1 + 32B2 + 32B3"}, "mean_electronic_permittivity": 3.06}, "structure": {"cell": {"a": 4.922, "b": 9.307, "c": 12.131}, "sites": [["Ba", "4a", 0.0306, 0.1047, 0.271], ["Zn", "4a", 0.0473, 0.1302, 0.6052], ["Zn", "4a", 0.0497, 0.3417, 0.0314], ["B", "4a", 0.0303, 0.166, 0.8337], ["B", "4a", 0.0598, 0.4105, 0.5067], ["O", "4a", 0.0372, 0.8342, 0.9054], ["O", "4a", 0.0867, 0.9386, 0.0861], ["O", "4a", 0.0997, 0.5932, 0.748], ["O", "4a", 0.1219, 0.7495, 0.5926], ["O", "4a", 0.1692, 0.5394, 0.0128], ["O", "4a", 0.1922, 0.8335, 0.3425]], "relaxed_in": "r²SCAN", "starting_structure": "a measured one from the Crystallography Open Database"}, "ground_state": {"method": "r²SCAN", "program": "dft", "energy_above_hull_meV_per_atom": 5, "magnetic_order": "none"}, "notes_on_the_results": {"notes": ["Its lines under 50 cm⁻¹ aren't counted among the strongest, in the shares or in the efficiencies. They lie close to the laser's own line, and their areas go nearly as the inverse square of an unsure frequency. As calculated, and in percent of the strongest line above 50 cm⁻¹, the area is 40 at 49 cm⁻¹.", "The line at 58 cm⁻¹ is 97% as strong as the strongest, so a small error could make them change places.", "In the vibration at 357 cm⁻¹, with the largest move of an atom taken as 0.1 Å, the first-order changes of length include −0.03 to +0.10 Å for Zn–O (1.93 to 1.97 Å long, and changing most at 1.94) and −0.07 to +0.02 Å for Ba–O (2.74 to 3.07 Å long, and changing most at 2.82).", "For the three strongest lines above 50 cm⁻¹, the sites with at least 15% of the kinetic energy are: O6 (42%) and O3 (23%) in the A line at 357 cm⁻¹; Ba (65%) in the A line at 58 cm⁻¹; O3 (21%) and O4 (19%) in the A line at 253 cm⁻¹. An element's sites are numbered in the structure's order.", "Polar modes are given at their transverse frequencies, with only the Raman area that is scattered within about 15 cm⁻¹ of those. Their longitudinal and oblique waves scatter at other frequencies, up to 1410 cm⁻¹, and are left out of the lines, the total and the shares."]}, "run_times": {"this_property": ["r²SCAN DFPT Γ-point phonons, permittivity and Born charges with their ground state (44 atoms, 16 k-points, further k-points of its own for the field's response): 2.5 min on 16 vCPUs (AMD EPYC).", "r²SCAN DFPT Raman tensors and χ⁽²⁾ with their ground state (44 atoms, 6 k-points, 48-point k-mesh for the density and further k-points of its own for the field's response): 4.2 min on 16 vCPUs (AMD EPYC).", "Together these used 1.8 vCPU-hours."]}}